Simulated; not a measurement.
{"formula": "Ba3Se2S", "space_group": "Immm", "property": "relaxed structure and formation energy", "method": {"name": "r²SCAN+rVV10", "program": "dft", "known_error": "On compounds with a large volume per atom in our tests, it missed measured formation enthalpies by 0.06 eV per atom and volumes by 1.7% on average. Its competing phases and elements may have used one too. Put on one zero, their energies agreed within 0.13 meV per atom in nine of ten, but about one magnetic run in fifty ended in another state."}, "notes": ["A learned potential took the relaxation's first steps, and DFT finished it. No distortion of lower symmetry was looked for, except any that an order of spins or orbitals brings, so the crystal may be unstable against one.", "The hull is built from a list of measured and predicted phases of these elements, in the same method. Most of those were relaxed by a learned potential and then loosely by DFT, which in a few left the potential's cell as it was.", "A label such as Ba1 counts that element's sites, in the structure's order.", "The formation energy is relative to bcc Ba, trigonal Se and orthorhombic S₈.", "The gap in r²SCAN+rVV10 is typically 20 to 30% too narrow, by our tests."], "caution": "Some of these results are doubtful; see the notes after them.", "values": {"formation_energy_eV_per_atom": -2.407, "energy_above_hull_meV_per_atom": 6, "cohesive_energy_eV_per_atom": 4.93, "band_gap_eV": 2.33, "gap_is_direct": false, "least_direct_gap_eV": 2.51, "density_g_per_cm3": 4.77, "volume_Å3_per_atom": 34.92, "magnetic_order": "none", "dimensions_of_bonding": 3, "is_polar": false, "nearest_neighbours_Å": {"Ba–S": 3.22, "Ba–Se": 3.27}, "neighbours": {"Ba1": "2 S at 3.27 Å and 4 Se at 3.28 Å [BaS₂Se₄ octahedron]", "Ba2": "2 S at 3.22 Å and 4 Se (2 at 3.27 and 2 at 3.31 Å) [BaS₂Se₄ octahedron]", "Se": "6 Ba (2 at 3.27, 2 at 3.28 and 2 at 3.31 Å)", "S": "6 Ba (4 at 3.22 and 2 at 3.27 Å)"}, "lowest_mixture_of_other_formulas": [{"formula": "BaSe", "space_group": "Fm-3m", "share_of_atoms": 0.667, "formation_energy_eV_per_atom": -2.395, "structure_is_from": "the Materials Project"}, {"formula": "BaS", "space_group": "Fm-3m", "share_of_atoms": 0.333, "formation_energy_eV_per_atom": -2.448, "structure_is_from": "the Materials Project"}], "energy_above_that_mixture_meV_per_atom": 6}, "structure": {"cell": {"a": 4.618, "b": 6.543, "c": 13.868}, "sites": [["Ba", "2a", 0, 0, 0], ["Ba", "4i", 0, 0, 0.3387], ["Se", "4j", 0.5, 0, 0.1677], ["S", "2d", 0.5, 0, 0.5]], "relaxed_in": "r²SCAN+rVV10", "before_relaxation": {"source": "a calculated one from the Alexandria database", "space_group": "Immm", "cell": {"a": 4.67, "b": 6.614, "c": 14.033}, "sites": [["Ba", "2a", 0, 0, 0], ["Ba", "4i", 0, 0, 0.3388], ["Se", "4j", 0.5, 0, 0.1677], ["S", "2d", 0.5, 0, 0.5]]}}, "notes_on_the_results": {"notes": ["Through its 4 Se and 2 S, each Ba shares edges with 12 Ba, and corners with 6 Ba (Ba–S/Se–Ba 177 to 180°).", "Another structure of this formula, one from OQMD in space group P-3m1, lies 2 meV per atom below the crystal, which counts as a tie, and has nearly the same volume.", "No moments survive from a start with parallel spins.", "The band gap is indirect, from Γ to the zone-boundary point k = (0.5, 0, 0.5). The least direct gap lies at the zone-boundary point k = (0.5, 0, 0.5). Here k is in the reciprocal axes of the conventional cell."]}, "run_times": {"relaxation_and_ground_state": ["The learned potential PET-MAD, first guess at the structure, which DFT may not use (6 atoms): 12 s on 4 vCPUs (AMD EPYC).", "r²SCAN+rVV10 single point, 2 runs (6 atoms): 10 s (48 k-points, spin-polarised) and 10 s (200 k-points) on 4 vCPUs (AMD EPYC).", "r²SCAN+rVV10 relaxation (6 atoms, 48 k-points, 5 steps): 10 s on 4 vCPUs (AMD EPYC).", "r²SCAN+rVV10 single point with band energies, 3 runs (6 atoms, 48 k-points): from 8 s (bands at 33 k-points) to 12 s (bands at 78 k-points) on 4 vCPUs (AMD EPYC), summing to 28 s.", "Together these used 4.7 vCPU-minutes."]}}